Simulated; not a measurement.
{"formula": "Mg14HfBi", "space_group": "P-6m2", "property": "optical response and colour of a metal", "method": {"name": "r²SCAN", "program": "dft", "known_error": "In our tests on 21 metals, its reflectance near 633 nm missed the measured one by 4 percentage points in the median, but by 19 to 28 in copper, TiN and AuAl₂, and in an earlier test by 38 in VN."}, "notes": ["The spectrum is that of independent particles, without local fields or spin–orbit coupling. The free electrons' damping isn't calculated, but taken as 0.1 eV. The transitions between bands are smeared by 0.1 eV, and their lifetimes, which would smooth peaks and dips, are left out.", "A reflectance is a flat surface's at normal incidence, and the colour is that of its mirror reflection in daylight. They and ε are means over polarisations. The film is free-standing and has that mean ε, and the sunlight is AM1.5G. The sphere is far smaller than the wavelength, and a value for a range is a mean over photon energy. The dip is the lowest clear local minimum from 390 to 750 nm, and its place is only rough.", "The lowest plasmon is taken as the first energy at which ε₁ rises through zero with an ε₂ under 2, or under 5 if that zero is sharp. The strongest peak of energy loss can lie far higher. Over 8 eV ε₁ often grazes zero, so the plasmon can be many eV wide, and another zero could have counted. Its energy hasn't been tested against measurement."], "structure": {"cell": {"a": 6.39, "c": 10.302}, "sites": [["Mg", "2g", 0, 0, 0.243], ["Mg", "3j", 0.8301, 0.1699, 0], ["Mg", "3k", 0.8347, 0.1653, 0.5], ["Mg", "6n", 0.497, 0.503, 0.2447], ["Hf", "1c", "1/3", "2/3", 0], ["Bi", "1d", "1/3", "2/3", 0.5]], "relaxed_in": "r²SCAN", "starting_structure": "a calculated one from the Alexandria database"}, "values": {"unscreened_plasma_energy_of_free_electrons_eV": 3.75, "least_unscreened_plasma_energy_over_polarisations_eV": 3.03, "polarisation_of_plasmon_and_onset": "across c", "lowest_plasmon_eV": 11.52, "interband_onset_eV": null, "reflectance_percent": {"450 nm": 77, "550 nm": 74, "633 nm": 74, "650 nm": 74}, "permittivity_at_633_nm": {"ε1": -20, "ε2": 24}, "dip_in_reflectance": {"wavelength_nm": 580, "reflectance_percent": 73}, "interband_ε2": {"0.5 eV": 115, "0.75 eV": 98, "1 eV": 57, "1.25 eV": 51, "1.5 eV": 37, "2 eV": 23, "3 eV": 8.1, "5 eV": 1.8}, "plasmonic_quality_−ε1/ε2_at_633_nm": 0.84, "colour_CIELAB": {"L*": 89, "a*": 0, "b*": -2, "C*": 2}, "sunlight_absorbed_by_an_opaque_piece_percent": 24, "daylight_through_a_10_nm_film_percent": 17, "width_of_hyperbolic_range_eV": 0.0, "absorption_of_a_small_sphere_in_water_um2_per_um3": {"400 to 700 nm": 10, "700 to 1350 nm": 2.8}, "mean_interband_ε2_from_800_to_2500_nm": 70}, "ground_state": {"method": "r²SCAN", "program": "dft", "energy_above_hull_meV_per_atom": 78, "magnetic_order": "none"}, "notes_on_the_results": {"notes": ["The free electrons' plasma energy is 3.75 eV (4.1 across c and 3.0 along c). The plasmon is given for light polarised across c, where the crystal conducts best. With the transitions between bands, the lowest plasmon lies at 11.52 eV, where that polarisation's ε₁ rises through zero and ε₂, with the free electrons' part, is 0.16.", "For light polarised across c, the ε₂ of the transitions between bands is already over 1 at 0.3 eV, the lowest energy that is looked at, so no onset is given. A clear window, in which it stays under 1 just above the plasmon, is looked for only where the plasmon lies under 5 eV.", "At 633 nm, depending on the polarisation, it reflects 73% across c and 77% along c, a contrast of 4 points.", "The absorption of a small sphere of it in water has no strong, clear peak between 0.5 and 5 eV, but rises to 200 μm² per μm³ by 5 eV. The sphere's plasmon needs ε₁ near −3.5 and a small ε₂."]}, "run_times": {"this_property": ["r²SCAN single point with independent-particle optics (16 atoms, 245 k-points, 202 bands, k·p interpolation between the k-points): 3.5 min on 4 vCPUs (Intel Xeon)."]}}